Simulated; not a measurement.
{"title": "Ge in place of Al, by its depth in AlN(10-10)", "sort": "surface segregation", "process": "epitaxy on AlN from the vapour, or its doping, pretreatment or contamination", "equation": "Ge (deep) + Al (shallow) → Ge (shallow) + Al (deep)", "surface": "AlN(10-10): the unreconstructed m-plane. It is clean.", "series": [{"series": "surface segregation, as the dopant changes (its sublattice: cation sites; crystal: AlN; face: (10-10); cover: none)", "what_changes": "the dopant", "here": "Ge"}, {"series": "surface segregation, as the crystal changes (dopant: Ge; its sublattice: cation sites; face: (10-10); cover: none)", "what_changes": "the crystal", "here": "AlN"}, {"series": "surface segregation, as the face changes (dopant: Ge; its sublattice: cation sites; crystal: AlN; cover: none)", "what_changes": "the face", "here": "(10-10)"}], "method": {"slab": "The slab has 10 atomic layers, and was built at the bulk's r²SCAN+rVV10 lattice constants. Its lowest two layers are held, as is the underside's ending of H. The top's reconstruction and cover were chosen, and weren't tested against others. The dopant was relaxed from the lattice's sites, and from those with four neighbours in the lattice also with one bond stretched. No other form, such as an interstitial, was searched for. For this record DFT relaxed all but the 48 held atoms of the slab's 176 (Al₇₉GeN₈₀H₁₆), in a periodic cell of 12.42 by 9.95 Å at 90° (1.23 nm²) that is 25 Å high.", "dft": "Plane-wave PAW DFT in our DFT code, with a cutoff of 510 eV (around which the plane waves fade out), a 2×2 mesh of k-points shifted from Γ by 0.5 and 0.5 of a step, Gaussian smearing of 0.02 eV and a dipole correction. Structures were converged on r²SCAN+rVV10's own forces, to 0.03 eV/Å unless a doubt says otherwise, by our optimiser, in which a learned potential only chooses the next point. Each energy is then a single point with a search for lower electronic states, magnetic ones included. The values in HSE06-D3(BJ), rev-vdW-DF2, RPBE and ωB97M-V are such single points on r²SCAN+rVV10's structures, and not those methods' own minima or saddles. RPBE has no dispersion term, so can put a state that dispersion binds, as it does a large adsorbed molecule, far too high.", "search": "Each slab was relaxed by DFT from the built lattice, with no search for rebuilt forms, so a lower form may exist."}, "known_errors": ["This sort of step missed our check against measurements. Against 6 measured segregation enthalpies on Si(001) and Ge(001), r²SCAN+rVV10 was off by 0.29 eV on average (53% of their mean size), and too low in 4. On the same structures the error was 0.30 eV (53%) in HSE06-D3(BJ), 0.26 eV (47%) in rev-vdW-DF2, 0.28 eV (51%) in RPBE. Of 9 differences over 0.3 eV between those cases, r²SCAN+rVV10 had the right sign in 8, and was off by 0.39 eV (72%) on average. The references are all one laboratory's, from growth that may not have reached equilibrium, and no compound was checked.", "On our structures, mostly of non-metals, VASP's single points repeated 133 of r²SCAN+rVV10's barriers to 0.008 eV on average (1% of their mean size), and 159 reaction energies to 0.012 eV (1%). A finer k-mesh moved such values by under 0.01 eV on average (under 1%), and by 0.17 eV at most.", "Segregation energies can depend more on the k-mesh than that average, where the dopant gives a carrier. A dopant can also give its carrier to the surface's own states, and its energy then needn't have levelled off by the deep reference's layer.", "Energies are electronic ones, extrapolated to no smearing, with no zero-point, thermal or entropy terms and no spin–orbit coupling. They hold for this slab and coverage, and the slab's size wasn't varied for this case."], "doubts": ["Some of these results are doubtful; see the notes after them."], "values": [{"quantity": "segregation energy to the top atomic layer", "definition": "The neutral slab's energy with the Ge atom there, less that with it in the sixth atomic layer, so it's negative where the shallower site is favoured. There is one Ge atom to 123 Å² of the face, so neither state is the dilute bulk's.", "eV": {"r²SCAN+rVV10": -1.88, "HSE06-D3(BJ)": -1.94, "rev-vdW-DF2": -1.84, "RPBE": -1.88}, "agreement": "The slab's 3 methods with dispersion agree on the sign, and span 0.10 eV, or 5% of r²SCAN+rVV10's value. RPBE, without dispersion, has the same sign as r²SCAN+rVV10."}, {"quantity": "segregation energy to the second atomic layer", "definition": "As for the value before, at this site.", "eV": {"r²SCAN+rVV10": -1.0, "HSE06-D3(BJ)": -1.04, "rev-vdW-DF2": -0.94, "RPBE": -0.98}, "agreement": "The slab's 3 methods with dispersion agree on the sign, and span 0.10 eV, or 10% of r²SCAN+rVV10's value. RPBE, without dispersion, has the same sign as r²SCAN+rVV10."}, {"quantity": "segregation energy to the third atomic layer", "definition": "As for the value before, at this site.", "eV": {"r²SCAN+rVV10": -0.38, "HSE06-D3(BJ)": -0.4, "rev-vdW-DF2": -0.36, "RPBE": -0.38}, "agreement": "The slab's 3 methods with dispersion agree on the sign, and span 0.04 eV, or 11% of r²SCAN+rVV10's value. RPBE, without dispersion, has the same sign as r²SCAN+rVV10."}, {"quantity": "segregation energy to the fourth atomic layer", "definition": "As for the value before, at this site.", "eV": {"r²SCAN+rVV10": -0.41, "HSE06-D3(BJ)": -0.45, "rev-vdW-DF2": -0.37, "RPBE": -0.38}, "agreement": "The slab's 3 methods with dispersion agree on the sign, and span 0.08 eV, or 20% of r²SCAN+rVV10's value. RPBE, without dispersion, has the same sign as r²SCAN+rVV10."}], "states": {"about": "All of these are r²SCAN+rVV10's, unless a key names another method. An atom's number is its place in the cell, and a bonded neighbour is any atom within about 1.3 times the sum of the covalent radii, which at a saddle can be a mere contact. Atoms' moments are Hirshfeld's. A slab's gap and edges are those of the whole thin slab at its k-points, surface states and underside included, so they aren't the material's own. Those points omit Γ, so they can overstate even the slab's gap, and serve only to compare states. The dipole is the whole cell's, and is positive where its positive end is on top.", "each": [{"state": "Ge in the top atomic layer", "formula": "Al₇₉GeN₈₀H₁₆", "forms_relaxed_by_dft": 1, "bonded_neighbours_Å": {"Ge2": "N6 1.81, N23 1.94, N22 1.94"}, "bader_charges_e": {"Ge2": 1.46}, "moments_muB": {"cell": 1.0, "Ge2": 0.5, "N6": 0.17}, "gap_eV": {"r²SCAN+rVV10": 1.48, "HSE06-D3(BJ)": 2.12}, "band_edges_from_the_vacuum_eV": {"r²SCAN+rVV10": {"highest_filled": -5.06, "lowest_empty": -3.58}, "HSE06-D3(BJ)": {"highest_filled": -5.39, "lowest_empty": -3.26}}, "dipole_e_Å": 0.9, "positions_Å": "Ge2 4.66 2.54 19.24; N6 4.66 4.34 19.02; N22 3.12 1.86 18.26; N23 6.19 1.86 18.26"}, {"state": "Ge in the second atomic layer", "formula": "Al₇₉GeN₈₀H₁₆", "forms_relaxed_by_dft": 2, "bonded_neighbours_Å": {"Ge18": "N13 1.80, N14 1.80, N22 1.90, N46 1.93"}, "bader_charges_e": {"Ge18": 2.1}, "moments_muB": {"cell": 1.0, "Al9": 0.34, "Al10": 0.3}, "gap_eV": {"r²SCAN+rVV10": 0.85, "HSE06-D3(BJ)": 1.21}, "band_edges_from_the_vacuum_eV": {"r²SCAN+rVV10": {"highest_filled": -3.77, "lowest_empty": -2.91}, "HSE06-D3(BJ)": {"highest_filled": -3.79, "lowest_empty": -2.58}}, "dipole_e_Å": 0.74, "positions_Å": "N13 1.57 -0.64 19.05; N14 4.64 -0.64 19.05; Ge18 3.10 -0.08 18.29; N22 3.10 1.82 18.25; N46 3.10 -0.60 16.43"}, {"state": "Ge in the third atomic layer", "formula": "Al₇₉GeN₈₀H₁₆", "forms_relaxed_by_dft": 2, "bonded_neighbours_Å": {"Ge34": "N22 1.86, N38 1.87, N53 1.88, N54 1.88"}, "bader_charges_e": {"Ge34": 2.06}, "moments_muB": {"cell": 1.0, "Al1": 0.32, "Al2": 0.31}, "gap_eV": {"r²SCAN+rVV10": 1.03, "HSE06-D3(BJ)": 1.38}, "band_edges_from_the_vacuum_eV": {"r²SCAN+rVV10": {"highest_filled": -3.87, "lowest_empty": -2.84}, "HSE06-D3(BJ)": {"highest_filled": -3.91, "lowest_empty": -2.52}}, "dipole_e_Å": 0.58, "positions_Å": "N22 3.10 1.85 18.18; Ge34 3.10 2.49 16.44; N38 3.10 4.36 16.42; N53 1.56 1.88 15.56; N54 4.64 1.88 15.56"}, {"state": "Ge in the fourth atomic layer", "formula": "Al₇₉GeN₈₀H₁₆", "forms_relaxed_by_dft": 2, "bonded_neighbours_Å": {"Ge50": "N47 1.85, N46 1.85, N54 1.88, N78 1.89"}, "bader_charges_e": {"Ge50": 2.07}, "moments_muB": {"cell": 1.0, "Al2": 0.53}, "gap_eV": {"r²SCAN+rVV10": 0.85, "HSE06-D3(BJ)": 1.18}, "band_edges_from_the_vacuum_eV": {"r²SCAN+rVV10": {"highest_filled": -3.59, "lowest_empty": -2.74}, "HSE06-D3(BJ)": {"highest_filled": -3.67, "lowest_empty": -2.49}}, "dipole_e_Å": 0.45, "positions_Å": "N46 3.12 -0.61 16.44; N47 6.19 -0.61 16.44; Ge50 4.66 -0.03 15.59; N54 4.66 1.86 15.56; N78 4.66 -0.61 13.78"}, {"state": "Ge in the sixth atomic layer", "formula": "Al₇₉GeN₈₀H₁₆", "forms_relaxed_by_dft": 2, "bonded_neighbours_Å": {"Ge82": "N77 1.86, N78 1.86, N86 1.88, N110 1.88"}, "bader_charges_e": {"Ge82": 2.08}, "moments_muB": {"cell": 1.0, "Al1": 0.35, "Al2": 0.27}, "gap_eV": {"r²SCAN+rVV10": 0.79, "HSE06-D3(BJ)": 1.09}, "band_edges_from_the_vacuum_eV": {"r²SCAN+rVV10": {"highest_filled": -3.62, "lowest_empty": -2.83}, "HSE06-D3(BJ)": {"highest_filled": -3.63, "lowest_empty": -2.54}}, "dipole_e_Å": 0.14, "positions_Å": "N77 1.57 -0.61 13.75; N78 4.64 -0.61 13.75; Ge82 3.10 -0.02 12.89; N86 3.10 1.86 12.87; N110 3.10 -0.61 11.10"}]}, "notes_on_the_results": {"doubts": ["In the deep reference the dopant's carrier lies mostly on atoms of the surface. So that is no neutral dopant in the bulk, and each value depends on the reference's depth, through the two charges' attraction."]}, "run_times": ["r²SCAN+rVV10 relaxation in our DFT code, with the learned potential PET-MAD choosing the steps, 9 runs (176 atoms): 360 to 1,369 s each on 16 vCPUs (AMD EPYC, Intel Xeon).", "r²SCAN+rVV10 single point in our DFT code, with a search for lower electronic states, 9 runs (176 atoms): 196 to 761 s each on 16 vCPUs (AMD EPYC, Intel Xeon).", "rev-vdW-DF2 single point in our DFT code, with a search for lower electronic states, 5 runs (176 atoms): 144 to 1,047 s each on 16 vCPUs (AMD EPYC, Intel Xeon).", "RPBE single point in our DFT code, with a search for lower electronic states, 5 runs (176 atoms): 119 to 293 s each on 16 vCPUs (AMD EPYC, Intel Xeon).", "HSE06-D3(BJ) single point in our DFT code, with a search for lower electronic states, 3 runs (176 atoms): 21 to 44 s each on one H100.", "ωB97M-V single point in our DFT code, with a search for lower electronic states (176 atoms): 60 s on one H100.", "HSE06-D3(BJ) single point in our DFT code, with a search for lower electronic states, 2 runs (176 atoms): 597 to 983 s each on 16 vCPUs (AMD EPYC)."]}